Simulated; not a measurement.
{"formula": "ScTe", "space_group": "P6_3/mmc", "property": "a calculation that gave no result", "of": {"calculation": "a search for hops in a learned potential", "settings": {"ion": "Sc", "by": "vacancy"}}, "method": {"name": "a search for hops in a learned potential, for the crystal as relaxed in r²SCAN+rVV10", "program": "UPET 0.3.1, and the DFT code"}, "structure": {"cell": {"a": 4.116, "c": 6.902}, "sites": [["Sc", "2a", 0, 0, 0], ["Te", "2c", "1/3", "2/3", 0.25]], "relaxed_in": "r²SCAN+rVV10", "starting_structure": "a calculated one from the Materials Project"}, "ground_state": {"method": "r²SCAN+rVV10", "program": "dft", "energy_above_hull_meV_per_atom": 0, "magnetic_order": "none"}, "notes_on_the_results": {"notes": ["No barrier is given for Sc by vacancies, since the search in the learned potential failed to reach the saddle of a hop that may decide the barrier, and a second search, in PET-OMat, gave no sound path either. So DFT had no sound path to calculate. The search ran in the learned potential PET-MAD, in a supercell of 48 atoms that repeats every 10.7 Å, with the crystal's lattice held. The vacancy and its saddles were then relaxed again in a cell of 192 atoms (17.9 Å), whose energies are given. Energies are counted from the vacancy's lowest form. The lowest hops are one of 3.45 Å along c, with its saddle at 2.05 eV; one of 5.37 Å along ⟨201⟩, at 2.34 eV. Of 3 candidate hops, 2 were followed to a saddle. As the potential relaxes them, without DFT, the hops that it followed to a saddle cross the crystal along c at 2.05 eV, which is at best an upper limit. That figure doesn't count as a value. Halfway along, and roughly relaxed by the potential in the smaller cell, one hop whose saddle wasn't reached lies at 1.93 eV. The search broke down there, so that is no result. Its band had its highest image at 1.81 eV when given up, which is no result either. The search was then repeated with PET-OMat as the potential. As the potential relaxes them, without DFT, the hops that it followed to a saddle cross the crystal along c at 2.12 eV, which is at best an upper limit. That figure doesn't count as a value. Halfway along, and roughly relaxed by the potential in the smaller cell, one hop whose saddle wasn't reached lies at 1.84 eV. The search broke down there, so that is no result. Its band had its highest image at 1.95 eV when given up, which is no result either. Every barrier, place, length and energy here, but the perfect crystal's, comes from structures that the learned potential relaxed and DFT didn't. Fixed settings of the search for hops, unless a run says otherwise: BFGS relaxes the defect's forms to 0.015 eV/Å or for 150 steps, whichever comes first. Each hop is first relaxed halfway along, in up to 5 of the roomiest ways past the atoms in between. Only hops that may bear on a barrier, and a few more, get a band, by one of those ways. Another way gets one only if its middle lies below that band's top, so a lower way can be missed. A band starts with 5 to 9 images between its ends, and has springs of 1 eV/Å² and the improved tangent. FIRE moves it to 0.3 eV/Å or for 25 steps, and then, with its top image climbing and looser limits for the others, to 0.04 eV/Å or for 80 steps. A band that passes a resting place is split there. A top image that hasn't settled is then moved on its own, by BFGS. A hop is given up if its ends relax to other places, if over 0.12 eV/Å is left on its top image, or if an atom jumps over 2.2 Å between images. In a larger cell BFGS relaxes each form and saddle to 0.01 eV/Å or for 110 steps, with a saddle kept from moving along its band. Any band still running 120 minutes into the search is stopped, and so is any relaxation at 180 minutes. Within one search, any second potential only recalculates the energies, with no atom moved, and its figures aren't given here.", "The remaining notes are on the crystal's structure and ground state.", "Another structure of this formula, a measured one (COD 2018282) in space group P6_3/mmc too but with its atoms arranged differently, lies 17 meV per atom above the crystal."]}, "run_times": {"this_calculation": ["The learned potential PET-MAD, relaxations and nudged elastic bands for a vacancy's hops, then single points of the smaller cell in PET-OMat (47 atoms, at least 2 paths, minima and saddles relaxed again with 191 atoms): 5.6 min on 16 vCPUs (AMD EPYC).", "The learned potential PET-OMat, relaxations and nudged elastic bands for a vacancy's hops, then single points of the smaller cell in PET-MAD (47 atoms, at least 2 paths, minima and saddles relaxed again with 191 atoms): 2.0 min on 16 vCPUs (AMD EPYC).", "Together these used 2.0 vCPU-hours."]}}